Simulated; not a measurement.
{"formula": "C12H18BaN8O10", "space_group": "C2", "property": "Bader charges", "method": {"name": "r²SCAN+rVV10, with Bader's analysis of the density", "program": "our DFT code", "known_error": "In our tests on over 100 crystals, our DFT code's and VASP's mean charges of an element differed by 0.01 e in the median, and by about 0.3 e at most, in perchlorates, where our DFT code's match a calculation with all the electrons."}, "notes": ["Sites are numbered by element in the order of the structure's list, and are given only where an element's atoms differ by 0.05 e or more.", "A Bader charge is not an oxidation state: in a salt it's usually smaller, and in an alloy it also counts how the atoms share the space.", "Our own script averages the atoms' charges, and gives any maximum of the density on a bond between two like atoms of a non-metal or metalloid to those atoms.", "The remaining notes are on the crystal's structure and ground state.", "The gap in r²SCAN+rVV10 is typically 20 to 30% too narrow, by our tests."], "structure": {"cell": {"a": 24.65, "b": 4.641, "c": 8.18, "beta": 103.92}, "sites": [["Ba", "2a", 0, 0.0157, 0], ["C", "4c", 0.0459, 0.4013, 0.3202], ["C", "4c", 0.0859, 0.5329, 0.4742], ["C", "4c", 0.1433, 0.579, 0.4379], ["C", "4c", 0.1857, 0.6966, 0.5834], ["C", "4c", 0.2228, 0.9868, 0.7855], ["C", "4c", 0.2387, 0.5977, 0.6521], ["O", "4c", 0.0213, 0.1706, 0.3399], ["O", "4c", 0.0408, 0.5307, 0.1826], ["O", "4c", 0.0831, 0.7609, 0.8668], ["O", "4c", 0.1218, 0.0471, 0.0711], ["O", "4c", 0.1677, 0.6765, 1.0123], ["N", "4c", 0.0897, 0.346, 0.6246], ["N", "4c", 0.1251, 0.8257, 0.9845], ["N", "4c", 0.1764, 0.9416, 0.668], ["N", "4c", 0.2386, 0.2845, 0.2203], ["H", "4c", 0.052, 0.243, 0.6153], ["H", "4c", 0.0683, 0.7403, 0.4991], ["H", "4c", 0.0971, 0.4721, 0.7322], ["H", "4c", 0.1215, 0.1871, 0.6368], ["H", "4c", 0.137, 0.7236, 0.3293], ["H", "4c", 0.1584, 0.3741, 0.3996], ["H", "4c", 0.199, 0.273, 0.1467], ["H", "4c", 0.2302, 0.161, 0.875], ["H", "4c", 0.2385, 0.9171, 0.3795]], "relaxed_in": "r²SCAN+rVV10", "starting_structure": "a measured one from the Crystallography Open Database"}, "values": {"mean_charges_e": {"Ba": 1.7, "C": 0.66, "O": -0.87, "N": -0.74, "H": 0.28}, "charges_of_unlike_sites_e": {"C1": 1.75, "C2": 0.29, "C3": 0.04, "C4": 0.43, "C5": 1.1, "C6": 0.37, "O1": -1.29, "O2": -1.3, "O3": -0.62, "O4": -0.6, "O5": -0.54, "N1": -1.18, "N2": 0.89, "N3": -1.3, "N4": -1.35, "H1": 0.49, "H2": 0.09, "H3": 0.51, "H4": 0.52, "H5": 0.07, "H6": 0.04, "H7": 0.51, "H8": 0.13, "H9": 0.12}, "mean_basin_volumes_Å3": {"Ba": 23.9, "C": 7.7, "O": 16.3, "N": 11.7, "H": 4.5}}, "ground_state": {"method": "r²SCAN+rVV10", "program": "our DFT code", "energy_above_hull_meV_per_atom": 292, "magnetic_order": "none"}, "run_times": {"this_property": ["Our DFT code, r²SCAN+rVV10 single point with Bader charges (49 atoms, 96 k-points): 38 s on 16 vCPUs (AMD EPYC)."]}}